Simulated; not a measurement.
{"material": "amorphous Zn₄₇Si₂₁Sn₁₇W₁₅ oxide", "nominal_atomic_percent": {"O": 62.69, "Si": 7.84, "Sn": 6.34, "W": 5.6, "Zn": 17.54}, "how_its_cells_were_made": "The learned potential PET-MAD-S 1.6 cooled 6 melts of about 101 atoms (starting temperature 2300 to 4000 K) at 52 to 88 K/ps, with its pressure corrected to DFT's, to 45% of their starting temperature, and then to 300 K in a few ps. VASP, in r²SCAN+rVV10 without spin, then relaxed each glass's atoms and volume at 0 K. Springs kept the hot anions from pairing. So fast a quench leaves more disorder than a real glass has, and the composition may really crystallise or unmix.", "cells": 6, "density": {"method": "The volume that VASP's r²SCAN+rVV10 gave after the learned potential's quench.", "known_error": "It was 4% from the measured density (root mean square) in 45 oxide glasses and dense films.", "g_per_cm3": 5.46}, "thermal_conductivity": {"method": "Calculated by the harmonic theory of Allen and Feldman, in r²SCAN+rVV10 without spin, by our plane-wave PAW DFT code. That relaxed each cell's atoms again at its volume, to 0.003 eV/Å, and found its force constants by perturbation theory, at 500 eV and Γ. They were interpolated to 4×4×4 wavevectors, with the long-ranged forces of the Born charges. A mode's diffusivity sums its couplings to the others by the heat flux, and we gave that sum's delta function a Gaussian's standard deviation of 1.1 meV, which is four spacings of the lower half of the modes. The modes have Bose–Einstein statistics, and the structure is frozen at every temperature. Anharmonicity, the long free paths of sound waves, any electrons' heat and a film's interfaces are left out.", "known_error": "It usually reads low, and it failed its check on films. For about 55 bulk oxide glasses at room temperature, it gave a median 0.8 of the measured value, and 0.65 to 1.1 for eight in ten. About a quarter of those were measured as diffusivities, which we multiplied by our own heat capacities. For 19 oxide and nitride films the median was 0.8 too, but that range was 0.5 to 1.6, and it predicted the changes between one laboratory's films no better than assuming none. In–Zn and In–Ga–Zn oxides read 0.45 to 0.75, and no oxide of Hf or Zr could be checked. Other temperatures are nearly unchecked, and the cold values can be much lower still, as Si₃N₄'s was at 100 K.", "numerical_tests": "In tests on three to fourteen oxide cells each, other k-points, a higher cutoff or HSE06 moved the value at 300 K by under 2%. Twice the atoms moved Al₂O₃'s by 2%, and SiO₂'s by −1 ± 8%. VASP's force constants, with our own sum, agreed within 3% in two cells.", "cautions": ["Some of these results are doubtful; see the notes after them."], "at_300_k_w_per_m_k": 0.644, "its_standard_error_over_the_cells": 0.02, "by_cell_at_300_k_w_per_m_k": {"1": 0.711, "2": 0.613, "3": 0.614, "4": 0.617, "5": 0.704, "6": 0.607}, "thermal_diffusivity_at_300_k_mm2_per_s": 0.271, "by_temperature_w_per_m_k": {"100 K": 0.382, "150 K": 0.492, "200 K": 0.562, "250 K": 0.61, "300 K": 0.644, "400 K": 0.689, "500 K": 0.715, "600 K": 0.731}, "notes_on_the_results": {"cautions": ["In cell 6, some interpolated modes away from Γ are imaginary, and are left out."]}}, "minimum_thermal_conductivity": {"method": "Cahill and Pohl's formula, for comparison, with the speeds of sound from Voigt's averages of VASP's r²SCAN+rVV10 elastic constants. For those a learned potential proposed how the ions follow a strain.", "known_error": "For about 75 oxides and nitrides, the value at 300 K was a median 1.0 times the measured one, and 0.7 to 1.6 for eight in ten. Such cells' Young's moduli average about a fifth under the measured ones, so the speeds are probably a tenth low.", "longitudinal_and_transverse_speeds_km_per_s": [4.57, 2.43], "at_300_k_w_per_m_k": 0.88, "at_high_temperature_w_per_m_k": 0.97}, "thermodynamics": {"method": "Our harmonic sums over the same r²SCAN+rVV10 modes of our DFT code, at constant volume.", "known_error": "They weren't checked against measurements. They leave out anharmonicity, expansion, the glass transition and the configurational entropy.", "heat_capacity_j_per_g_k": {"100 K": 0.196, "150 K": 0.281, "200 K": 0.347, "250 K": 0.397, "300 K": 0.436, "400 K": 0.489, "500 K": 0.522, "600 K": 0.543}, "vibrational_entropy_at_300_k_j_per_k_and_mole_of_atoms": 20.2, "zero_point_energy_mev_per_atom": 74.7}, "vibrations": {"method": "Our sums over the same harmonic r²SCAN+rVV10 modes and Allen–Feldman diffusivities of our DFT code, with the cells pooled. A participation ratio is 1 where all atoms share a mode's energy equally.", "known_error": "They weren't checked against measurements. In four cells of various glasses, VASP's wavenumbers agreed within about 5 cm⁻¹ (root mean square). So small a cell describes the lowest band poorly, and overstates a localised mode's participation ratio.", "columns": ["per cent of the modes", "their mean diffusivity in mm²/s", "per cent of the conductivity at 300 K", "their mean participation ratio at Γ", "per cent of the infrared intensity at Γ, by the Born charges of every cell"], "by_wavenumber_per_cm": {"0 to 100": [10.8, 0.479, 26.2, 0.24, 1.0], "100 to 200": [19.7, 0.348, 33.5, 0.35, 4.9], "200 to 300": [15.3, 0.251, 17.5, 0.38, 8.5], "300 to 400": [12.5, 0.194, 9.9, 0.31, 9.6], "400 to 500": [10.4, 0.146, 5.4, 0.23, 10.5], "500 to 600": [8.7, 0.137, 3.5, 0.17, 10.9], "600 to 700": [5.5, 0.104, 1.4, 0.11, 9.7], "700 to 800": [3.9, 0.122, 0.9, 0.09, 10.7], "800 to 900": [4.8, 0.114, 0.8, 0.09, 13.2], "900 to 1000": [5.2, 0.122, 0.7, 0.11, 12.2], "1000 to 1100": [2.8, 0.116, 0.3, 0.07, 7.0], "1100 to 1200": [0.5, 0.07, 0.0, 0.03, 1.9]}}, "dielectric_response": {"method": "Perturbation theory in r²SCAN+rVV10 by our DFT code, on a shifted 2×2×2 mesh, with the ions' part from the harmonic modes at Γ. One soft mode can dominate that part in a cell, so these are medians over every cell.", "known_error": "These weren't themselves checked against measurements. In 356 oxide cells both constants were a median 2% above those of a method in VASP, whose static constant erred by about 25% against measured oxides. That one was 1.6 to 1.8 times too high for five of nine films with much La or Zr, and only 0.4 to 0.6 of the four highest measured constants, those of Nb₂O₅, SrTa₂O₆, LaLuO₃ and a bismuth borate.", "electronic_dielectric_constant": 3.56, "static_dielectric_constant": 11.0, "mean_born_charges_e": {"O": -1.89, "Si": 3.34, "Sn": 4.06, "W": 5.1, "Zn": 2.24}}, "run_times": ["r²SCAN+rVV10 relaxation, perturbation theory with a field and Allen–Feldman sums in our DFT code, 6 runs (99 to 102 atoms): 467 to 652 s each on 16 vCPUs (AMD EPYC)."]}